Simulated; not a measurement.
{"formula": "GaVO4", "space_group": "I-4", "property": "dielectric response", "method": {"name": "r²SCAN perturbation theory, at 0 K", "program": "dft", "known_error": "In our tests against measurements, in r²SCAN, electronic permittivities under 5, in transition metals' compounds, were typically 10% off (4 crystals), and static ones under 20 were 4% off (85, mostly measured at room temperature)."}, "notes": ["The indices and the reflectance, at normal incidence, hold well below the gap and above the vibrations, and the polarisability is by Clausius and Mossotti's relation. A single permittivity is a mean over directions, and the single index and the reflectance follow from the mean electronic permittivity. The principal indices are listed lowest first, and the birefringence is their spread.", "Tensors have x along a and y in the plane of a and b, and a Born tensor is that of the atom at its site's listed position, with a row for each direction of the field.", "The listed frequencies are harmonic, at Γ and transverse, with each degenerate set given once. Stability away from Γ wasn't calculated.", "The static permittivity is for a cell that keeps its shape, so it leaves out any part from a piezoelectric strain.", "The remaining notes are on the crystal's structure and ground state.", "In our tests on thirteen oxides of pentavalent V, the gap in r²SCAN was from 13% narrower than the measured one to 30% wider, and more often wider."], "values": {"static_permittivity": 5.45, "electronic_permittivity": 2.79, "ionic_permittivity": 2.66, "refractive_index": 1.67, "principal_refractive_indices": [1.665, 1.665, 1.68], "birefringence": 0.015, "reflectance_below_the_gap": 0.063, "electronic_polarisability_Å3_per_formula_unit": 10.4, "static_permittivity_tensor": [[5.34, 0, 0], [0, 5.34, 0], [0, 0, 5.68]], "electronic_permittivity_tensor": [[2.77, 0, 0], [0, 2.77, 0], [0, 0, 2.82]], "born_charges_e": [{"site": "Ga", "mean": 3.67, "tensor": [[3.57, -0.76, 0], [0.76, 3.57, 0], [0, 0, 3.87]]}, {"site": "V", "mean": 3.86, "tensor": [[3.83, 0.77, 0], [-0.77, 3.83, 0], [0, 0, 3.92]]}, {"site": "O", "mean": -1.88, "tensor": [[-0.79, 0.3, 0.24], [0.3, -2.91, -1.64], [0.32, -1.57, -1.95]]}], "infrared_active_frequencies_cm-1": [85, 243, 274, 339, 488, 496, 852, 857], "permittivity_that_each_adds": [0.34, 0.55, 0.6, 0.04, 0.01, 0.09, 0.68, 0.35], "other_optical_frequencies_cm-1": [279, 306, 989], "highest_polar_longitudinal_frequency_cm-1": 1010}, "structure": {"cell": {"a": 5.391, "c": 8.034}, "sites": [["Ga", "2a", 0, 0, 0], ["V", "2c", 0, 0.5, 0.25], ["O", "8g", 0.0981, 0.2597, 0.1292]], "relaxed_in": "r²SCAN", "starting_structure": "a calculated one, made by putting other elements into a structure from the Materials Project or the Crystallography Open Database and relaxing it with the learned potential PET-OMat"}, "ground_state": {"method": "r²SCAN", "program": "dft", "energy_above_hull_meV_per_atom": 37, "magnetic_order": "none"}, "notes_on_the_results": {"notes": ["Of the 2.66 that the ions add to the mean permittivity, 0.68 comes from the vibration at 852 cm⁻¹ (kinetic energy 75% O and 25% V), 0.60 from that at 274 cm⁻¹ (45% O, 38% Ga and 18% V) and 0.55 from that at 243 cm⁻¹ (54% O and 40% Ga). The lowest vibration that adds 0.1 or more is at 85 cm⁻¹ (94% O), and adds 0.34. The polar vibrations' mean frequency, weighted by what each adds and taken over inverse squares, is 198 cm⁻¹.", "The lowest optical vibration's kinetic energy is 94% O, and the highest one's 100% O.", "The remaining notes are on the crystal's structure and ground state.", "The crystal lies 37 meV per atom above another structure of this formula, one built by analogy with a form of InVO₄, in space group Cmcm."]}, "run_times": {"this_property": ["r²SCAN DFPT Γ-point phonons, permittivity and Born charges with their ground state (6 atoms, 75 k-points, further k-points of its own for the field's response): 31 s on 4 vCPUs (AMD EPYC)."]}}